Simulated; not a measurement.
{"formula": "CrIrPt", "space_group": "I4mm", "property": "altermagnetism and spin splitting", "method": {"name": "r²SCAN", "program": "dft", "known_error": "Its classing of a given order agreed with a second analysis for all 137 antiferromagnets in our tests, so it is as sure as the calculated order and structure."}, "notes": ["In the calculated order, spins are opposed in all of the Cr–Cr pairs at 2.71 Å and in none at 3.84 Å. The real crystal's pattern can be another.", "The values leave out spin–orbit coupling.", "The remaining notes are on the crystal's structure and ground state.", "r²SCAN puts the magnetic metals Cr, Fe and Co too low in energy beside many of their compounds, so one that has been made can seem unstable, most of all where that element is among its competing phases.", "r²SCAN can give a metal moments that are too large, or that the real one lacks, and can choose the wrong order."], "values": {"is_altermagnet": false, "largest_spin_moment_within_a_sphere_μB": 2.44}, "structure": {"cell": {"a": 2.714, "c": 11.458}, "sites": [["Cr", "2a", 0, 0, 0], ["Ir", "2a", 0, 0, 0.3461], ["Pt", "2a", 0, 0, 0.6644]], "relaxed_in": "r²SCAN", "starting_structure": "a calculated one from the Alexandria database"}, "ground_state": {"method": "r²SCAN", "program": "dft", "energy_above_hull_meV_per_atom": 77, "magnetic_order": "antiferromagnetic"}, "notes_on_the_results": {"notes": ["It isn't an altermagnet, since a translation takes one spin's atoms to the other's, which makes the two spins' bands the same at every k-point. None of the orders that were searched is one."]}}